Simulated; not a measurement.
{"formula": "Ga3AlAs4", "space_group": "P-43m", "property": "a dopant's or impurity's charge states, levels and formation energy", "of": {"defect": "Y on Ga's site"}, "series": ["Guests on Ga's site in Ga3AlAs4 (P-43m)", "Y on Ga's site in different crystals"], "results": {"r²SCAN": {"method": {"name": "r²SCAN supercell at one k-point, searched from several starting structures in PBEsol, corrected for its size, and set against HSE06's band edges, with the energies of the states that are stable or nearly so from a larger supercell of 96 atoms at four k-points", "program": "VASP 6.6.1 for the supercells and the alignment of the band edges, and our DFT code for the host's permittivities, gap in HSE06 and competing phases, with our own scripts for the search, the relaxations and the size correction", "known_error": "As it's run here, against 16 measured levels of s and p elements on a site (12 in Si or Ge), this method was 0.09 eV off on average, or 7% of the gap (34% at worst), where guessing mid-gap is 31% off. That passed our mark. It gave no value for 2 more. The tests of the method as it's run here weren't blind: the calculation, and our rules for which values count, were refined after results on those cases had been seen, though nothing was fitted to them. Formation energies were checked only for 8 interstitial 3d metals in Si, and were 0.43 eV (16%) from measured ones on average, and mostly too low.", "formation_energies": "They are VASP's, all shifted by under 0.01 eV, which is our DFT code's difference from it on single points at a charge of 0, each with its own elements. That is because VASP's PAW files here are lighter."}, "values": {"host_band_gap_in_HSE06_eV": 1.67, "stable_charges": [0], "transition_levels": [], "formation_energy_with_fermi_level_at_valence_band_top_eV": {"+1": 2.81, "0": 2.25, "-1": 4.58}, "formation_energy_with_fermi_level_in_mid_gap_eV": 2.25, "growth_for_these_energies": {"favours_the_defect": "most", "chemical_potentials_from_elements_at_0_K_eV": {"Y": -2.73, "Ga": 0.0}, "in_equilibrium_with": ["solid GaAs from the Materials Project", "solid YAs from the Materials Project"]}}, "bader_charges": {"method": "Bader's partition of r²SCAN's density in our DFT code, on VASP's structures and spins, in units of e. They are usually much smaller than formal charges.", "by_the_cell's_charge": {"0": {"guest": 1.8, "atom_that_it_replaces": 0.77, "nearest_neighbours": [{"element": "As", "count": 4, "mean_charge": -1.38, "in_the_perfect_crystal": -1.1}]}}}, "second_code": {"method": "Our DFT code repeated the stable states in r²SCAN as single points on VASP's structures and spins, with its own PAW files and its own energies of the elements. It then searched each for a lower electronic state, with the spin free and the atoms held. The structures, the band edges, any change in a larger supercell and any hydrogen-like estimate are taken from the first calculation, so those aren't checked.", "formation_energy_from_the_elements_in_mid_gap": {"VASP_eV": -0.48, "dft_eV": -0.48, "difference_as_percent": -0.4}, "search_by_charge": {"0": "It found no state more than 0.05 eV lower."}}}, "HSE06": {"method": {"name": "HSE06 supercell at one k-point, with the atoms relaxed from where r²SCAN left them after a search in PBEsol, and corrected for its size, with r²SCAN's changes of energy in a larger supercell of 96 atoms at four k-points", "program": "Our DFT code, after the semilocal runs in VASP 6.6.1, with our own scripts for the search, the relaxations and the size correction", "known_error": "As it's run here, against 18 measured levels of s and p elements on a site (13 in Si or Ge), this method was 0.08 eV off on average, or 9% of the gap (36% at worst), and mostly too high, where guessing mid-gap is 32% off. That passed our mark. The tests of the method as it's run here weren't blind: the calculation, and our rules for which values count, were refined after results on those cases had been seen, though nothing was fitted to them."}, "values": {"host_band_gap_eV": 1.67, "stable_charges": [0], "transition_levels": []}}, "DD-RSH-CAM": {"method": {"name": "DD-RSH-CAM supercell at one k-point, with the atoms relaxed from where r²SCAN left them after a search in PBEsol, and corrected for its size, with r²SCAN's changes of energy in a larger supercell of 96 atoms at four k-points", "program": "Our DFT code, after the semilocal runs in VASP 6.6.1, with our own scripts for the search, the relaxations and the size correction", "known_error": "As it's run here, against 16 measured levels of s and p elements on a site (13 in Si or Ge), this method was 0.10 eV off on average, or 10% of the gap (42% at worst), and mostly too high, where guessing mid-gap is 31% off. That passed our mark. It gave no value for 2 more. The tests of the method as it's run here weren't blind: the calculation, and our rules for which values count, were refined after results on those cases had been seen, though nothing was fitted to them."}, "values": {"host_band_gap_eV": 1.89, "stable_charges": [0], "transition_levels": []}}}, "agreement": "The functionals r²SCAN, HSE06 and DD-RSH-CAM agree that this defect stays neutral, with no donor or acceptor level. These results aren't independent: the hybrids start from r²SCAN's structures and spins, or from each other's, and try no other charge, and r²SCAN takes HSE06's band edges.", "formation_energy_from_the_elements_in_mid_gap": {"about": "The guest comes from its element at 0 K, and any atom that it replaces returns to its own, so no compound limits their chemical potentials. The Fermi level is in the middle of HSE06's gap, and each method has its own lowest charge there. The elements have r²SCAN's structures and magnetic orders in each method, but for weak moments and moves worth under 0.05 eV, and any change that r²SCAN found in a larger supercell is added in each. Unless it's noted otherwise, the r²SCAN and rev-vdW-DF2 values are VASP's, shifted by our DFT code's difference from it on single points in r²SCAN. The HSE06 value comes from the same code and supercells as its levels, with no dispersion forces. The rev-vdW-DF2 value comes from single points in VASP on r²SCAN's structures and spins, at each charge within 0.5 eV of the lowest in r²SCAN. HSE06's and rev-vdW-DF2's formation energies haven't been checked against measurements. HSE06's value rests on elemental Y, and a hybrid is poorly suited to a metal with partly filled d bands.", "r²SCAN": {"program": "VASP, shifted towards our DFT code", "charge": 0, "energy_eV": -0.48}, "HSE06": {"program": "our DFT code", "charge": 0, "energy_eV": -0.39, "by_charge_with_fermi_level_at_valence_band_top_eV": {"0": -0.39}}, "rev-vdW-DF2": {"program": "VASP, shifted towards our DFT code", "charge": 0, "energy_eV": -0.15}, "agreement": {"on_the_sign": "they agree", "spread_eV": 0.33, "spread_as_percent_of_the_mean_size": 97}}, "explaining_quantities": {"about": "These are for the first supercell, and the charges that came out stable, except those whose energy is only an estimate. Each functional relaxes from the last one's structure, and stops once it's predicted to gain under 8 meV more (16 in r²SCAN, after its first step), so distances may be a few hundredths of an Å off its own minimum, or still the last one's. One k-point can split bonds that should be equal, by as much as 6% for a soft centre in a narrow gap, and so a splitting of that size doesn't show a real distortion. A guest's move off its site may be false too. Orbitals are Kohn–Sham ones at the supercell's one k-point, which misses the band edges, and count from that functional's own valence-band top with no correction for the cell's charge, so they aren't transition levels. The nearest atoms needn't all be bonded.", "host_band_edges_on_r²SCAN's_structure_with_the_mean_potentials_aligned": {"r²SCAN": {"valence_band_top_eV": 0.0, "conduction_band_bottom_eV": 1.28}, "HSE06": {"valence_band_top_eV": -0.18, "conduction_band_bottom_eV": 1.49}}, "host_static_permittivity_in_r²SCAN_principal_values": [12.6, 12.6, 12.6], "r²SCAN": {"moments_and_shares": "within VASP's atomic spheres", "nearest_atoms_of_the_replaced_atom_Å": {"As": [2.46, 2.46, 2.46, 2.46]}, "by_charge": {"0": {"no_atom_moved_in_this_functional": true, "nearest_atoms_Å": {"As": [2.7, 2.71, 2.71, 2.71]}, "guest_off_its_site_Å": 0.06, "largest_move_of_a_host_atom_Å": 0.28, "the_cell's_moment_μB": 0, "highest_filled_orbital": {"eV": -0.53, "percent_on_the_guest": 13}, "lowest_empty_orbital": {"eV": 1.87, "percent_on_the_guest": 17}}}}, "HSE06": {"moments_and_shares": "Hirshfeld's and Voronoi's, in our DFT code", "nearest_atoms_of_the_replaced_atom_Å": {"As": [2.46, 2.46, 2.46, 2.46]}, "by_charge": {"0": {"nearest_atoms_Å": {"As": [2.72, 2.72, 2.73, 2.73]}, "guest_off_its_site_Å": 0.05, "largest_move_of_a_host_atom_Å": 0.3, "the_cell's_moment_μB": 0, "highest_filled_orbital": {"eV": -0.59, "percent_on_the_guest": 6}, "lowest_empty_orbital": {"eV": 2.22, "percent_on_the_guest": 8}}}}, "DD-RSH-CAM": {"moments_and_shares": "Hirshfeld's and Voronoi's, in our DFT code", "nearest_atoms_of_the_replaced_atom_Å": {"As": [2.46, 2.46, 2.46, 2.46]}, "by_charge": {"0": {"no_atom_moved_in_this_functional": true, "nearest_atoms_Å": {"As": [2.71, 2.71, 2.71, 2.72]}, "guest_off_its_site_Å": 0.06, "largest_move_of_a_host_atom_Å": 0.28, "the_cell's_moment_μB": 0, "highest_filled_orbital": {"eV": -0.57, "percent_on_the_guest": 6}, "lowest_empty_orbital": {"eV": 2.26, "percent_on_the_guest": 8}}}}}, "structure": {"host": {"relaxed_in": "r²SCAN", "relaxed_by": "our DFT code", "cell": {"a": 5.671}, "sites": [["Ga", "3c", 0, 0.5, 0.5], ["Al", "1a", 0, 0, 0], ["As", "4e", 0.2498, 0.2498, 0.2498]], "starting_structure": "an ordered model of a disordered alloy, made by putting other elements into a structure from the Materials Project or the Crystallography Open Database and relaxing it with the learned potential PET-OMat"}, "defect_in_r²SCAN": {"supercell_vectors_Å": [[-5.671, -5.671, 5.671], [-5.671, 5.671, 5.671], [-5.671, 0.0, -11.342]], "the_16_nearest_atoms_from_the_guest_by_charge_Å": {"0": [["As", 1.59, 1.53, 1.56], ["As", -1.56, 1.52, -1.6], ["As", -1.53, -1.63, 1.52], ["As", 1.53, -1.61, -1.55], ["Al", 0.02, 2.84, 2.87], ["Ga", -2.87, -0.07, 2.84], ["Ga", -2.88, 2.84, -0.03], ["Ga", 2.91, 2.84, -0.02], ["Al", 0.0, 2.84, -2.91], ["Ga", 2.89, -0.07, -2.88], ["Ga", 2.89, -0.05, 2.87], ["Ga", -2.88, -0.05, -2.91], ["Al", 0.01, -2.94, 2.86], ["Ga", -2.88, -2.95, -0.02], ["Al", 0.01, -2.93, -2.9], ["Ga", 2.89, -2.95, -0.03]]}}}, "notes": {"on all the methods": ["Charges from +2 to −2 were calculated, in a supercell of 48 atoms whose images lie 9.8 Å apart. There, at one mean-value k-point, away from Γ, VASP relaxed 22 defect structures with PBEsol, and then, with r²SCAN, the best at each charge that the defect held. A relaxation stops, often at its first step in the second functional, once it is predicted to gain under 4 meV more in the first or 8 meV in the second (16 after its first step), and that gain is counted. One that runs out of steps may have up to 50 meV left. The size correction (after Kumagai and Oba) uses a static permittivity of 12.6. Of the structures in PBEsol, 4 began from random distortions, at a charge of 0. Where PBEsol left other forms near the best there, the lowest few were relaxed in r²SCAN too. Last, one in PBEsol began from the best structure of a nearby charge. That stage found no clearly lower state that is counted.", "An electron that might trap itself beside it wasn't sought.", "Only the nearest neighbours are listed, so longer bonds may be left out.", "Every value leaves out spin–orbit coupling, which in r²SCAN narrows the host's gap by 0.10 eV (8%).", "The host was relaxed with its symmetry kept. On a coarser k-mesh that both codes took, VASP's gap with the supercell's PAW files differs from our DFT code's in HSE06 by −0.017 eV (−1.0%), and in DD-RSH-CAM by −0.084 eV (−4.5%). The conduction-band bottom is set by our DFT code's gap, so depths below it from VASP's cells would change by as much against VASP's own.", "DD-RSH-CAM's share of exact exchange comes from the electronic permittivity in r²SCAN, and wasn't made self-consistent. Fitted to the screening in the random-phase approximation on r²SCAN's bands, its inverse range is 1.20 Å⁻¹.", "The search can still miss a lower structure. In 91 settled defects of a random sample, twelve further random starting structures at each charge that they held lowered the least energy at some Fermi level by over 0.1 eV in 11, in r²SCAN's first supercell. The median of those falls was 0.4 eV (17% of the gap), and the largest 1.9 eV. Counting unstable charges too, 27 of 424 states fell by over 0.1 eV. This record's values include no such further random structures.", "To scale any error here, 0.1 eV is 6% of this crystal's gap in HSE06. The tests and other runs of ours that the methods' notes cite mostly used earlier builds of the programs."], "on r²SCAN": ["Aligned by the mean electrostatic potential, HSE06's valence-band top lies 0.18 eV below r²SCAN's, and its conduction-band bottom 0.21 eV above r²SCAN's, whose gap is 1.28 eV with the supercell's settings. Unless it is said below, a deep level stays put while those edges move, so its depth changes by that edge's shift.", "With r²SCAN, VASP also relaxed the states that are stable or nearly so in a larger supercell, of 96 atoms whose images lie 13.9 Å apart, and corrected them likewise. That changed their energies by −0.04 eV at 0. In that cell they and the perfect crystal were last relaxed with four k-points in place of one, which by itself changed their energies by up to 0.07 eV. The results include those changes, while the structures are the first cell's. Any other charge takes the change of the nearest one that was repeated. Counting from the valence-band top, the first cell alone gave no level in the gap.", "The defect is neutral at every Fermi level, with no level in the gap.", "At a charge of 0, it has 4 As at 2.71 Å, where Ga had 4 As at 2.46 Å.", "These energies put the crystal 3 meV per atom above its competing phases of other formulas, which is within the functional's error, so it is taken as level with them, which narrows the chemical potentials' range or fixes them.", "With the Fermi level at the valence-band top, the formation energy is 3.60 eV at a charge of +2 and 7.11 eV at −2. By these runs those charges are never stable, and in a larger cell the defect may not keep them.", "At a charge of +1 and −1, where it isn't stable, the last carriers may be the band's own, which only so small a cell holds near the defect.", "The chemical potentials rest on energies at 0 K in r²SCAN, by our DFT code, of the elements, the host and any competing phases, each relaxed within its symmetry and searched for lower magnetic states in small cells. Those phases were picked from lists of known and predicted crystals by earlier calculations and learned potentials' estimates, so one may have been missed. Unmeasured cells that seem to be only the host with a little of the guest weren't counted.", "The formation energy depends only on the difference between the two chemical potentials, and other pairs may give the same."], "on HSE06": ["Our DFT code then relaxed the perfect cell and five of the defect's structures in HSE06, on the same lattice. The perfect cell's atoms hardly moved. The valence-band top and the gap of 1.67 eV are HSE06's by our DFT code for the crystal's own cell, whose atoms were relaxed likewise, but on a k-mesh and with its symmetry kept. That hardly changed the gap.", "At each structure's end our DFT code searched for a lower electronic state, with the net spin free. The atoms were held in that search, so it can miss a state that is lower only once they have moved. For the states that count it found none more than 0.03 eV lower.", "With r²SCAN, VASP also relaxed the states that are stable or nearly so in a larger supercell, of 96 atoms whose images lie 13.9 Å apart, and corrected them likewise. That changed their energies by −0.04 eV at 0. In that cell they and the perfect crystal were last relaxed with four k-points in place of one, which by itself changed their energies by up to 0.07 eV. HSE06 wasn't run in that cell, and its energies at those charges are given the same changes. Any other charge takes the change of the nearest one that was repeated.", "The defect is neutral at every Fermi level, with no level found in the gap. No positive state was found to be stable in the gap (though the crossing (+1/0) lies only 0.46 eV inside the valence band). No negative state was found to be stable in the gap.", "Counting from the valence-band top, the study from r²SCAN's energies, in the same gap, has no level in the gap.", "At a charge of 0, it has 4 As at 2.73 Å, where Ga had 4 As at 2.46 Å.", "The defect's own relaxation in HSE06 gained 0.01 eV at +2, 0.01 eV at +1, 0.00 eV at 0, 0.00 eV at −1 and 0.00 eV at −2."], "on DD-RSH-CAM": ["Our DFT code then relaxed the perfect cell and five of the defect's structures in DD-RSH-CAM, on the same lattice. The perfect cell's atoms moved by up to 0.01 Å, which gained 0.01 eV, and the defect's structures were given the same moves beforehand. The valence-band top and the gap of 1.89 eV are DD-RSH-CAM's by our DFT code for the crystal's own cell, whose atoms were relaxed likewise, but on a k-mesh and with its symmetry kept. That widened the gap by 0.01 eV. DD-RSH-CAM's share of exact exchange falls from 100% at short range to 9% at long range, which is the inverse of the crystal's electronic permittivity, and is half way between at 0.4 Å.", "At each structure's end our DFT code searched for a lower electronic state, with the net spin free. The atoms were held in that search, so it can miss a state that is lower only once they have moved. For the states that count it found none more than 0.03 eV lower.", "With r²SCAN, VASP also relaxed the states that are stable or nearly so in a larger supercell, of 96 atoms whose images lie 13.9 Å apart, and corrected them likewise. That changed their energies by −0.04 eV at 0. In that cell they and the perfect crystal were last relaxed with four k-points in place of one, which by itself changed their energies by up to 0.07 eV. DD-RSH-CAM wasn't run in that cell, and its energies at those charges are given the same changes. Any other charge takes the change of the nearest one that was repeated.", "The defect is neutral at every Fermi level, with no level found in the gap. No positive state was found to be stable in the gap (though the crossing (+1/0) lies only 0.38 eV inside the valence band). No negative state was found to be stable in the gap (though the crossing (0/−1) lies only 0.28 eV inside the conduction band).", "Counting from the valence-band top, the study from r²SCAN's energies, in HSE06's gap of 1.7 eV, has no level in the gap.", "At a charge of 0, it has 4 As at 2.71 Å, where Ga had 4 As at 2.46 Å.", "The defect's own relaxation in DD-RSH-CAM gained 0.01 eV at +2, 0.01 eV at +1, 0.00 eV at 0, 0.00 eV at −1 and 0.01 eV at −2."]}, "run_times": ["HSE06 single point, with a search for lower states, in our DFT code (48 atoms): 113 s on 8 vCPUs (AMD EPYC).", "HSE06 relaxation, with a search for lower states, in our DFT code, 6 runs (48 atoms): 70 to 296 s each on 8 vCPUs (AMD EPYC, Intel Xeon).", "HSE06 band edges of the host in our DFT code (8 atoms): 5 s on 16 vCPUs (AMD EPYC).", "HSE06 relaxation of the host's own cell in our DFT code (8 atoms): 14 s on 8 vCPUs (AMD EPYC).", "HSE06 band edges of the host in our DFT code (8 atoms): 12 s on 8 vCPUs (AMD EPYC).", "DD-RSH-CAM single point, with a search for lower states, in our DFT code (48 atoms): 141 s on 8 vCPUs (AMD EPYC).", "DD-RSH-CAM relaxation, with a search for lower states, in our DFT code, 6 runs (48 atoms): 105 to 586 s each on 8 vCPUs (AMD EPYC, Intel Xeon).", "DD-RSH-CAM band edges of the host in our DFT code (8 atoms): 8 s on 16 vCPUs (AMD EPYC).", "DD-RSH-CAM relaxation of the host's own cell in our DFT code (8 atoms): 29 s on 8 vCPUs (Intel Xeon).", "DD-RSH-CAM band edges of the host in our DFT code (8 atoms): 76 s on 8 vCPUs (Intel Xeon).", "HSE06 single point of a reference in our DFT code, 2 runs (2 to 4 atoms): 20 to 23 s each on 8 vCPUs (AMD EPYC).", "r²SCAN single point, with a search for lower states, in our DFT code, 2 runs (48 atoms): 27 to 40 s each on 8 vCPUs (AMD EPYC, Intel Xeon).", "r²SCAN single point of a reference in our DFT code, 2 runs (2 to 4 atoms): 4 to 26 s each on 8 vCPUs (AMD EPYC, Intel Xeon)."]}